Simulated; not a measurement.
{"material": "amorphous SiO₂/largely crystalline HfO₂ with an oxide layer of 75% Li and 25% Sr", "family": "dipole layers between amorphous silica and largely crystalline hafnia", "design": {"dopant": "Sr", "codopant": "Li", "share": 75}, "added_cations_1e14_per_cm2": {"Li": 5.44, "Sr": 1.81}, "method": "Learned potentials made this structure. NEP89 quenched the two films, and PET-MAD relaxed them, and then, with every mass set to 25 u, melted the middle of the stack at 5000 K, held it at 3200 K for 4.5 ps, cooled it to 1400 K in 9 ps and then to 100 K, and relaxed it. r²SCAN at 500 eV (PAW, Γ point, dipole correction) then relaxed it for up to 12 steps, towards 0.12 eV/Å. Atoms tagged 0 stayed where the potentials put them, and those tagged 2 moved as one body. The undoped stacks' and crystalline oxides' values were calculated beforehand in the DFT code, with the same PAW files. A threshold shift is the vacuum step of a blank, which is the same stack with a layer of HfO₂, less this stack's.", "check_against_measurements": "This method missed its check: for six elements, differences between mean shifts were 0.32 V off, where 0.25 was allowed and predicting no change gives 0.44. That supports a large change's direction, and not its size. The other quantities are unchecked. No measured shift was compared for Li. Measured with Sr alone, in other stacks: the most negative of five caps of unknown dose (Kirsch et al., Applied Physics Letters, 2008), whose shifts were 0.25 to 0.6 V in size (Sivasubramani et al., VLSI Symposium 2007).", "limits": "There is no silicon channel, gate metal or fixed charge, and the layer was put at the interface by hand. The potentials have no explicit long-range electrostatics. PET-MAD's energies favour large dipoles more than r²SCAN's do, so it probably exaggerates differences between layers. The slab's free faces can set its gap. The melt's height is fixed by an assumed volume for each oxide, which the added thickness mostly repeats.", "note": "This is one small glass. Its step scatters from glass to glass by 0.6 to 1.2 V, depending on the layer, so only the mean of many is a prediction. A state's shares are as the DFT code divides it among the atoms, and another division would give other shares.", "zero_of_the_shifts": "The blank only adds HfO₂ to HfO₂, which should shift nothing, yet its vacuum step lies 0.26 ± 0.05 V from that of the stack with no layer, for an unknown cause. So the zero of these shifts is unsure by about that much, and those from the blank were mostly more negative than the measured ones.", "threshold_shift_of_all_cells_V": {"mean": -1.035, "standard_error": 0.076, "cells": 128, "mean_from_the_stack_with_no_layer": -0.77}, "r2SCAN": {"vacuum_step_hafnia_less_silica_eV": -0.882, "slab_gap_eV": 4.456, "highest_filled_state_shares": {"O": 0.91, "Si": 0.03, "Hf": 0.0, "Li": 0.06, "Sr": 0.0}, "lowest_empty_state_shares": {"O": 0.39, "Si": 0.0, "Hf": 0.61, "Li": 0.0, "Sr": 0.0}, "threshold_shift_V": -0.094, "largest_force_left_eV_per_angstrom": 0.059, "dopants": {"Li": {"effective_coordination_number": 3.03, "oxygen_bond_angstrom": 1.954, "share_of_its_oxygens_on_Si": 0.75, "share_of_its_oxygens_on_Hf": 0.38}, "Sr": {"effective_coordination_number": 4.83, "oxygen_bond_angstrom": 2.465, "share_of_its_oxygens_on_Si": 0.36, "share_of_its_oxygens_on_Hf": 1.0}}, "Si_O_Si_bridges": 43, "oxygens_on_one_Si": 11, "O_O_bonds": 0}, "structure_from_the_learned_potentials": {"cell_angstrom": [10.5, 10.5, 28.0], "elements": "O O O O O O Si O Si Si Si O O O O O Si Si Si O O O O O O Si Si Si O O O Si O O O O Si O O O O Si O O O O Si Si O O Si Si O O Si O O O O O Si Si Si Si O O O Si O O O Si O O Hf O O Hf O Hf O O O Hf O Hf O O O O Hf O Hf Hf Hf Hf O O O O O O Hf O O O Hf O Hf O O O O Hf O O Hf Hf O O O Hf O O Hf O Hf O O O Hf Hf O O O Hf Hf O O O O Hf O O Li O O O Sr Li Li O O Li Li Li Sr", "tags": "1011100110110100010100100110001000010111100100001000111100111110010101012111221222212211122121112112112221111211222212122112211221112212211122211111111111111", "positions_angstrom": [[7.988, 2.726, 9.865], [5.072, 6.774, 6.566], [7.472, 5.522, 9.826], [5.346, 5.276, 15.34], [2.962, 6.005, 10.937], [7.881, 7.636, 6.229], [1.552, 8.604, 6.571], [0.035, 9.796, 12.644], [4.096, 5.509, 9.907], [4.148, 9.952, 6.404], [7.108, 9.648, 11.275], [5.181, 6.73, 10.123], [2.979, 3.093, 6.473], [4.813, 1.858, 11.931], [3.766, 5.393, 8.296], [9.77, 1.144, 8.66], [4.413, 2.364, 6.705], [9.249, 9.97, 13.664], [8.202, 1.289, 9.064], [3.002, 3.53, 12.756], [1.189, 4.68, 8.055], [5.832, 3.13, 6.397], [3.995, 10.354, 13.565], [2.469, 7.542, 7.436], [9.342, 5.638, 5.508], [1.651, 6.831, 11.354], [4.024, 0.406, 12.032], [9.357, 4.074, 5.954], [6.7, 7.83, 8.42], [0.802, 9.751, 7.435], [0.783, 6.759, 10.0], [0.252, 5.694, 8.916], [4.373, 0.968, 5.856], [9.897, 6.681, 7.915], [2.63, 5.498, 5.973], [5.525, 9.747, 11.642], [3.447, 0.871, 8.858], [9.155, 8.714, 14.685], [0.633, 9.947, 10.074], [8.519, 4.237, 11.938], [2.078, 8.4, 11.575], [7.42, 2.819, 6.676], [1.883, 1.278, 8.674], [5.577, 4.221, 12.801], [0.444, 3.66, 5.866], [4.423, 2.023, 8.293], [1.805, 4.212, 6.598], [0.62, 0.262, 8.674], [7.918, 9.97, 12.66], [3.784, 10.035, 7.996], [9.432, 7.019, 6.375], [6.34, 7.835, 6.843], [4.492, 4.052, 10.47], [9.885, 4.613, 9.719], [6.78, 6.971, 9.811], [0.934, 6.225, 12.657], [8.34, 2.939, 5.268], [7.462, 1.465, 7.61], [3.813, 9.958, 16.983], [3.784, 0.226, 10.307], [4.395, 3.421, 11.983], [8.456, 4.256, 10.363], [1.006, 6.224, 14.313], [3.541, 6.37, 7.021], [8.438, 3.956, 7.352], [7.617, 0.095, 10.018], [2.795, 9.296, 5.698], [5.876, 4.028, 14.443], [5.598, 9.187, 6.278], [7.366, 8.056, 10.886], [0.24, 7.899, 5.832], [1.238, 9.818, 11.569], [7.787, 3.194, 20.714], [4.863, 2.8, 14.808], [2.202, 6.84, 18.519], [8.637, 6.675, 16.849], [7.786, 10.195, 20.714], [3.948, 1.44, 21.211], [3.348, 3.466, 16.874], [1.283, 6.689, 22.306], [7.83, 1.442, 22.671], [10.315, 6.691, 20.912], [10.314, 3.191, 20.914], [7.954, 2.974, 18.45], [2.578, 4.94, 22.682], [1.283, 3.189, 22.306], [1.285, 8.772, 18.164], [6.704, 8.858, 18.186], [7.099, 1.23, 17.801], [7.83, 4.942, 22.669], [6.537, 3.189, 22.3], [3.667, 8.423, 19.103], [9.2, 4.94, 21.198], [2.332, 3.147, 18.614], [2.847, 3.478, 14.759], [8.179, 10.233, 18.56], [0.137, 1.44, 22.727], [1.305, 2.33, 15.019], [7.453, 3.916, 14.506], [5.391, 1.439, 22.732], [6.191, 3.7, 17.801], [2.206, 0.516, 12.069], [1.283, 10.189, 22.307], [0.136, 4.941, 22.728], [2.537, 6.693, 20.725], [9.41, 3.101, 16.945], [10.004, 5.133, 17.049], [8.752, 5.001, 18.86], [4.775, 5.006, 17.323], [10.313, 10.189, 20.915], [3.534, 6.763, 17.067], [3.686, 1.5, 19.08], [5.061, 10.19, 20.919], [6.537, 6.688, 22.3], [2.578, 1.443, 22.683], [5.39, 8.438, 22.731], [4.998, 8.286, 17.206], [9.2, 1.44, 21.199], [1.35, 1.449, 17.913], [2.535, 3.194, 20.723], [7.788, 6.693, 20.713], [7.754, 6.951, 18.607], [0.708, 6.732, 17.129], [2.578, 8.442, 22.68], [3.95, 8.439, 21.209], [1.178, 10.201, 15.673], [0.155, 8.581, 16.286], [5.39, 4.939, 22.731], [7.829, 8.441, 22.668], [9.484, 10.182, 17.048], [2.571, 10.251, 18.537], [10.49, 1.316, 16.232], [0.136, 8.438, 22.728], [5.061, 3.189, 20.919], [9.464, 0.871, 14.447], [6.537, 10.188, 22.301], [9.201, 8.439, 21.198], [1.038, 4.656, 18.371], [9.149, 1.463, 19.186], [9.064, 8.398, 19.133], [5.062, 6.689, 20.917], [3.948, 4.939, 21.21], [2.535, 10.196, 20.724], [3.609, 4.934, 19.065], [4.355, 8.83, 10.296], [10.136, 5.484, 14.897], [5.927, 6.497, 17.992], [2.217, 5.294, 14.828], [7.49, 6.81, 14.755], [7.279, 3.139, 12.606], [9.144, 4.251, 13.693], [5.716, 8.352, 15.414], [1.257, 7.747, 14.772], [2.865, 9.502, 14.944], [1.324, 0.797, 13.813], [5.503, 9.426, 13.907], [5.046, 1.538, 16.849]]}, "structure_after_r2SCAN": {"cell_angstrom": [10.5, 10.5, 28.0], "elements": "O O O O O O Si O Si Si Si O O O O O Si Si Si O O O O O O Si Si Si O O O Si O O O O Si O O O O Si O O O O Si Si O O Si Si O O Si O O O O O Si Si Si Si O O O Si O O O Si O O Hf O O Hf O Hf O O O Hf O Hf O O O O Hf O Hf Hf Hf Hf O O O O O O Hf O O O Hf O Hf O O O O Hf O O Hf Hf O O O Hf O O Hf O Hf O O O Hf Hf O O O Hf Hf O O O O Hf O O Li O O O Sr Li Li O O Li Li Li Sr", "tags": "1011100110110100010100100110001000010111100100001000111100111110010101012111221222212211122121112112112221111211222212122112211221112212211122211111111111111", "positions_angstrom": [[8.004, 2.721, 9.865], [5.072, 6.774, 6.566], [7.484, 5.516, 9.84], [5.493, 5.366, 15.093], [3.001, 5.995, 10.913], [7.881, 7.636, 6.229], [1.552, 8.604, 6.571], [0.047, 9.807, 12.546], [4.136, 5.52, 9.883], [4.148, 9.952, 6.404], [7.11, 9.646, 11.222], [5.201, 6.752, 10.114], [2.979, 3.093, 6.473], [4.916, 1.868, 11.791], [3.766, 5.393, 8.296], [9.77, 1.144, 8.66], [4.413, 2.364, 6.705], [9.269, 10.067, 13.547], [8.202, 1.289, 9.064], [3.103, 3.572, 12.568], [1.189, 4.68, 8.055], [5.832, 3.13, 6.397], [4.111, 10.52, 13.536], [2.469, 7.542, 7.436], [9.342, 5.638, 5.508], [1.697, 6.853, 11.274], [4.06, 0.469, 11.987], [9.357, 4.074, 5.954], [6.7, 7.83, 8.42], [0.802, 9.751, 7.435], [0.846, 6.794, 9.916], [0.252, 5.694, 8.916], [4.373, 0.968, 5.856], [9.897, 6.681, 7.915], [2.63, 5.498, 5.973], [5.535, 9.71, 11.6], [3.447, 0.871, 8.858], [9.16, 8.84, 14.58], [0.67, 9.928, 10.048], [8.578, 4.193, 11.947], [2.161, 8.412, 11.509], [7.42, 2.819, 6.676], [1.883, 1.278, 8.674], [5.723, 4.241, 12.622], [0.444, 3.66, 5.866], [4.423, 2.023, 8.293], [1.805, 4.212, 6.598], [0.62, 0.262, 8.674], [7.922, 10.057, 12.574], [3.784, 10.035, 7.996], [9.432, 7.019, 6.375], [6.34, 7.835, 6.843], [4.587, 4.058, 10.344], [9.895, 4.631, 9.734], [6.801, 6.969, 9.81], [0.898, 6.262, 12.523], [8.34, 2.939, 5.268], [7.462, 1.465, 7.61], [3.884, 10.114, 16.72], [3.79, 0.222, 10.293], [4.525, 3.432, 11.85], [8.472, 4.25, 10.38], [1.023, 6.301, 14.167], [3.541, 6.37, 7.021], [8.438, 3.956, 7.352], [7.6, 0.075, 9.958], [2.795, 9.296, 5.698], [5.966, 4.053, 14.26], [5.598, 9.187, 6.278], [7.407, 8.051, 10.879], [0.24, 7.899, 5.832], [1.293, 9.817, 11.533], [7.88, 3.382, 20.464], [4.871, 2.894, 14.598], [2.352, 7.02, 18.298], [8.808, 6.926, 16.645], [7.88, 10.383, 20.465], [4.041, 1.628, 20.961], [3.423, 3.632, 16.634], [1.376, 6.877, 22.056], [7.924, 1.63, 22.422], [10.408, 6.879, 20.663], [10.407, 3.379, 20.665], [8.024, 3.146, 18.21], [2.671, 5.128, 22.433], [1.376, 3.377, 22.057], [1.375, 8.93, 17.97], [6.764, 9.031, 17.989], [7.198, 1.411, 17.531], [7.923, 5.13, 22.42], [6.631, 3.377, 22.051], [3.774, 8.603, 18.855], [9.294, 5.128, 20.949], [2.433, 3.299, 18.377], [2.873, 3.58, 14.553], [8.234, 10.412, 18.334], [0.23, 1.628, 22.477], [1.316, 2.468, 14.821], [7.508, 3.749, 14.427], [5.484, 1.627, 22.482], [6.245, 3.864, 17.605], [2.246, 0.518, 12.054], [1.377, 10.377, 22.057], [0.229, 5.129, 22.479], [2.63, 6.881, 20.475], [9.486, 3.268, 16.731], [10.101, 5.285, 16.9], [8.819, 5.187, 18.623], [4.866, 5.171, 17.064], [10.406, 10.377, 20.666], [3.644, 6.94, 16.808], [3.787, 1.657, 18.83], [5.154, 10.378, 20.67], [6.63, 6.876, 22.05], [2.671, 1.631, 22.434], [5.483, 8.626, 22.482], [5.099, 8.446, 16.951], [9.294, 1.628, 20.949], [1.438, 1.605, 17.693], [2.629, 3.382, 20.474], [7.881, 6.882, 20.464], [7.844, 7.15, 18.366], [0.846, 6.85, 16.961], [2.671, 8.63, 22.431], [4.043, 8.627, 20.96], [1.21, 10.334, 15.492], [0.196, 8.688, 16.133], [5.483, 5.127, 22.482], [7.923, 8.629, 22.419], [9.539, 10.332, 16.84], [2.65, 10.417, 18.289], [10.532, 1.458, 16.074], [0.229, 8.626, 22.479], [5.154, 3.378, 20.67], [9.523, 1.006, 14.241], [6.631, 10.376, 22.051], [9.294, 8.628, 20.949], [1.095, 4.733, 18.179], [9.225, 1.64, 18.938], [9.156, 8.592, 18.889], [5.155, 6.877, 20.668], [4.041, 5.127, 20.961], [2.629, 10.384, 20.475], [3.698, 5.134, 18.81], [4.289, 8.784, 10.348], [10.184, 5.53, 14.765], [6.06, 6.655, 17.659], [2.291, 5.415, 14.623], [7.587, 6.913, 14.557], [7.473, 2.938, 12.626], [9.228, 4.172, 13.7], [5.85, 8.462, 15.189], [1.203, 7.834, 14.591], [3.005, 9.859, 14.92], [1.192, 0.916, 13.661], [5.576, 9.5, 13.699], [5.142, 1.681, 16.619]]}, "run_times": ["melt and quench of 2 cells with the learned potential PET-MAD, 64 runs (157 atoms): 3,216 to 5,076 s each on 4 vCPUs (AMD EPYC).", "r²SCAN relaxation, 128 runs (157 atoms): 80 to 782 s each on 16 vCPUs (AMD EPYC, Intel Xeon).", "HSE06 single point, 4 runs (157 atoms): 375 to 654 s each on 16 vCPUs (AMD EPYC)."]}